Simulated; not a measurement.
{"formula": "SrPtSi", "space_group": "P2_13", "property": "electric field gradients and quadrupole couplings", "method": {"name": "r²SCAN", "program": "dft", "known_error": "In our tests on 74 crystals, 83 quadrupole couplings of various elements lay typically 10% from the measured ones, and within 25% four times in five, though small ones can be far off."}, "notes": ["The gradients are for atoms at rest. Vzz is the tensor's principal value of largest size. A coupling is the size of eQVzz/h, for the isotope's tabulated quadrupole moment Q (Stone, IAEA, INDC(NDS)-0833, 2021).", "Spin–orbit coupling is left out, which can move the gradients at and beside Pt. In our tests it moved some heavy elements' by next to nothing, and Bi's in Bi₂Se₃ by over half."], "caution": "Some of these results are doubtful; see the notes after them.", "structure": {"cell": {"a": 6.51}, "sites": [["Sr", "4a", 0.1184, 0.1184, 0.1184], ["Pt", "4a", 0.8385, 0.8385, 0.8385], ["Si", "4a", 0.4091, 0.4091, 0.4091]], "relaxed_in": "r²SCAN", "starting_structure": "a calculated one from the Materials Project"}, "values": {"sites": {"Sr": {"Vzz_1e21_V_per_m2": -1.35, "asymmetry": 0.0, "Vzz_axis": "along ⟨111⟩ (along its bonds to Pt and Si)", "isotope": "87Sr", "quadrupole_coupling_size_MHz": 9.92, "highest_NQR_line_MHz": 1.65}, "Pt": {"Vzz_1e21_V_per_m2": null}, "Si": {"Vzz_1e21_V_per_m2": 4.1, "asymmetry": 0.0}}}, "ground_state": {"method": "r²SCAN", "program": "dft", "energy_above_hull_meV_per_atom": 0, "magnetic_order": "none"}, "notes_on_the_results": {"notes": ["In 10²¹ V/m², Vzz comes out as +33.9 (asymmetry 0.00) at Pt. That isn't given as a value, since it's what is left of large parts that cancel, on which our codes have disagreed.", "At Si, a coarser mesh of k-points may change the gradient by up to a quarter, or by 0.04 × 10²¹ V/m² where it is small."]}, "run_times": {"this_property": ["r²SCAN single point with electric field gradients, 2 runs (12 atoms): 10 s (432 k-points) and 16 s (686 k-points) on 4 vCPUs (AMD EPYC)."]}}